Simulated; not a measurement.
{"formula": "MnAlO(PO4)", "space_group": "P2_1/c", "property": "band gap and magnetic moments under pressure", "method": {"name": "r²SCAN+U (U = 1.7 eV on Mn), from cells of slightly less and more volume with the shape and atoms relaxed, at 0 K", "program": "dft", "known_error": "In our tests of r²SCAN on nine mostly stiff crystals without moments, the gap's dE/d ln V was on average 1.0 eV from the measured one and its dE/dP 7 meV per GPa, though a soft crystal's error per GPa can be many times that, and those tests say nothing of a magnet's slopes."}, "notes": ["The remaining notes are on the crystal's structure and ground state.", "In our tests on oxides of divalent Mn or Ni, the gap in r²SCAN with a U was mostly too narrow, by up to 1.8 eV.", "r²SCAN+U can choose the wrong magnetic order, or give one to a crystal that really has none."], "structure": {"cell": {"a": 7.203, "b": 10.587, "c": 5.548, "beta": 97.37}, "sites": [["Mn", "4e", 0.0172, 0.1446, 0.1201], ["Al", "4e", 0.3586, 0.1739, 0.5715], ["P", "4e", 0.2256, 0.5955, 0.9237], ["O", "4e", 0.092, 0.6801, 0.0472], ["O", "4e", 0.1247, 0.5448, 0.6819], ["O", "4e", 0.2689, 0.2319, 0.2857], ["O", "4e", 0.2852, 0.0157, 0.5945], ["O", "4e", 0.3968, 0.6729, 0.8767]], "relaxed_in": "r²SCAN+U (U = 1.7 eV on Mn)", "starting_structure": "a guess, made by putting other elements into another crystal's structure, and relaxing or resizing it with learned potentials"}, "values": {"gap_slope_with_pressure_meV_per_GPa": -23.2, "gap_slope_with_log_volume_eV": 1.78, "least_direct_gap_slope_with_log_volume_eV": 1.78, "log_moment_slope_with_log_volume": 0.06, "hydrostatic_bulk_modulus_GPa": 76.5}, "ground_state": {"method": "r²SCAN+U", "program": "dft", "energy_above_hull_meV_per_atom": 0, "band_gap_eV": 3.82, "magnetic_order": "antiferromagnetic"}, "notes_on_the_results": {"notes": ["With 2% less and more volume (steps of 0.02 in ln V), and the shape and atoms relaxed, in the same magnetic order, the pressure changes by +1.45 and −1.61 GPa, which is a bulk modulus of 76.5 GPa. Each 1% of volume changes a by 0.25%, b by 0.30% and c by 0.49%, and the angles too.", "The r²SCAN+U gap changes by −32 meV when squeezed and by +39 meV when stretched, so dE/d ln V is 1.78 eV and dE/dP is −23.2 meV per GPa.", "The gap stays direct, so the least direct gap has nearly the same slope.", "The integral of the spin density's size, which is 0.62 μB per atom, changes by −0.12% when squeezed and by +0.11% when stretched, so d ln m/d ln V is 0.06."]}, "run_times": {"this_property": ["r²SCAN+U relaxation in a fixed cell, 9 runs (32 atoms, 108 k-points, spin-polarised): from 89 s (5 steps) to 2.2 min (6 steps) on 16 vCPUs (AMD EPYC), summing to 16 min.", "r²SCAN+U single point with band energies, 3 runs (32 atoms, 108 k-points, spin-polarised): from 46 s (bands at 44 k-points) to 46 s (bands at 36 k-points) on 16 vCPUs (AMD EPYC), summing to 2.3 min.", "Together these used 4.8 vCPU-hours."]}}